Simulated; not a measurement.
{"formula": "Ca2MnZn3Ge4", "space_group": "P-4m2", "property": "altermagnetism and spin splitting", "method": {"name": "r²SCAN", "program": "dft", "known_error": "Its classing of a given order agreed with a second analysis for all 137 antiferromagnets in our tests, so it is as sure as the calculated order and structure."}, "notes": ["In the calculated order, spins are opposed in all of the Mn–Mn pairs at 4.23 Å and in none at 5.98 Å. The real crystal's pattern can be another.", "The remaining notes are on the crystal's structure and ground state.", "r²SCAN can give a metal moments that are too large, or that the real one lacks, and can choose the wrong order."], "values": {"is_altermagnet": false, "largest_spin_moment_within_a_sphere_μB": 3.83}, "structure": {"cell": {"a": 4.229, "c": 10.708}, "sites": [["Ca", "2g", 0, 0.5, 0.2498], ["Mn", "1a", 0, 0, 0], ["Zn", "1b", 0.5, 0.5, 0], ["Zn", "2g", 0, 0.5, 0.6367], ["Ge", "1c", 0.5, 0.5, 0.5], ["Ge", "1d", 0, 0, 0.5], ["Ge", "2g", 0, 0.5, 0.8628]], "relaxed_in": "r²SCAN", "starting_structure": "a calculated one from the Alexandria database"}, "ground_state": {"method": "r²SCAN", "program": "dft", "energy_above_hull_meV_per_atom": 19, "magnetic_order": "antiferromagnetic"}, "notes_on_the_results": {"notes": ["It isn't an altermagnet, since a translation takes one spin's atoms to the other's, which makes the two spins' bands the same at every k-point. None of the orders that were searched is one."]}}